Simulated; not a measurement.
{"formula": "Hf3Fe2Ag", "space_group": "P4/mmm", "property": "orbital make-up of the electronic states", "method": {"name": "r²SCAN, with Löwdin's projections of the states", "program": "our DFT code", "known_error": "In our tests on 61 crystals, our DFT code and VASP agreed within 0.05 eV on a centre and 1 point on a share nine times in ten, but another choice of orbitals often changes a share by 10 to 60% of itself, and typically moves a centre by 0.1 eV, or by 0.3 for an early metal's d and 0.7 for a metal's p."}, "notes": ["Our DFT code projects the states on free atoms' orbitals, made orthogonal by Löwdin's method, and our own script averages over energy, so counts and shares are approximate.", "A shell's centre is the mean energy of the middle 80% of its filled states, over all its element's atoms, and its marks are the means around their 10% and 90% points. Its count includes its share of the bonds, so a formally empty shell has one too.", "Energies are from the Fermi level, and states are counted down to −12 eV, or −17 for Hf 5d. A shell may have gaps between its marks, so its centre is a mean and needn't be a level. Weight in a distant band can pull a mark far out, and the centre too.", "Densities of states are of both spins, and are converged to about 5%, except beside narrow peaks and in dips. Those at the Fermi level are averaged over about 0.1 eV, so beside a steep edge they take in its tail.", "The rest of the states lies in shells that aren't named, such as most elements' outer s, or in no orbital, as between the atoms. Most metals' empty p shells aren't projected on, so their neighbours' counts and shares take in part of that weight.", "These states are calculated without spin–orbit coupling, which would split Hf 5d.", "The remaining notes are on the crystal's structure and ground state.", "r²SCAN puts the magnetic metals Cr, Fe and Co too low in energy beside many of their compounds, so one that has been made can seem unstable, most of all where that element is among its competing phases.", "r²SCAN can give a metal moments that are too large, or that the real one lacks, and can choose the wrong order."], "structure": {"cell": {"a": 3.17, "c": 10.198}, "sites": [["Hf", "1a", 0, 0, 0], ["Hf", "2g", 0, 0, 0.3038], ["Fe", "2h", 0.5, 0.5, 0.16], ["Ag", "1d", 0.5, 0.5, 0.5]], "relaxed_in": "r²SCAN", "starting_structure": "a calculated one from the Alexandria database"}, "values": {"filled_shells": {"Hf 5d": {"electrons_per_atom": 3.1, "centre_eV": -2.26, "lower_mark_eV": -4.6, "upper_mark_eV": -0.6}, "Fe 3d": {"electrons_per_atom": 6.9, "centre_eV": -1.73, "lower_mark_eV": -3.1, "upper_mark_eV": -0.6}, "Ag 4d": {"electrons_per_atom": 9.7, "centre_eV": -5.49, "lower_mark_eV": -6.1, "upper_mark_eV": -4.3}}, "states_at_the_fermi_level_per_eV_per_atom": 0.52, "mean_states_per_eV_per_atom_in_ranges_from_the_fermi_level": {"−1.5 to 0 eV": 1.08, "−0.3 to 0 eV": 0.65, "0 to 0.3 eV": 0.52, "0 to 1.5 eV": 0.68}, "shares_at_the_fermi_level_percent": {"Hf 5d": 48, "Fe 3d": 26, "Ag 4d": 2, "the rest": 24}, "states_at_the_fermi_level_per_eV_per_atom_of_its_element": {"Hf 5d": 0.5, "Fe 3d": 0.4, "Ag 4d": 0.067}}, "ground_state": {"method": "r²SCAN", "program": "our DFT code", "energy_above_hull_meV_per_atom": 89, "magnetic_order": "antiferromagnetic"}, "notes_on_the_results": {"notes": ["Within 1.5 eV of the Fermi level the density of states, per eV and atom and averaged over about 0.1 eV, is highest (1.78) at −1.45 eV. It stays above half of that from −2.93 to −0.38 eV, which reaches beyond those 1.5 eV. Within 1.5 eV of the Fermi level it is lowest (0.51) at +0.10 eV."]}, "run_times": {"this_property": ["Our DFT code, r²SCAN single point with density of states (12 atoms, 363 k-points, 1,764-point k-mesh for the density of states, spin-polarised): 49 s on 16 vCPUs (AMD EPYC)."]}}